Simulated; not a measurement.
{"formula": "FeGa3", "space_group": "P4_2/mnm", "property": "sound speeds, the Debye temperature, and rough estimates of the thermal conductivity", "method": {"name": "Christoffel's equation for sound, starting from the crystal as relaxed in revPBE+D3", "program": "dft", "run_in": "revPBE+D3", "by_quantity": ["Debye temperature, longitudinal speed of sound, transverse speed of sound: revPBE+D3, from the elastic constants"], "in_general": "The elastic constants, from strained cells in the ground state's own method, give the speeds and the Debye temperature. Cahill's model gives the conductivity of a glass, and Slack's formula a rough one for the crystal, with no scattering calculated and the anharmonicity guessed from Poisson's ratio. In our test on 51 measured crystals, with r²SCAN's elastic constants, Slack's was typically off by a factor of 2.6, either way. The ground state's own program gives the stresses. Our own scripts fit the elastic constants to them, and apply the published formulas."}, "values": {"longitudinal_sound_speed_of_a_polycrystal_in_km/s": 5.49, "shear_sound_speed_of_a_polycrystal_in_km/s": 3.23, "Debye_mean_of_the_sound_speeds_in_km/s": 3.56, "highest_sound_speed_in_any_direction_in_km/s": 5.78, "lowest_sound_speed_in_any_direction_in_km/s": 2.62, "acoustic_impedance_of_a_polycrystal_in_MRayl": 39.1, "Debye_temperature_from_the_elastic_constants_in_K": 426, "least_lattice_thermal_conductivity_at_300_K_by_Cahill's_model_in_W/(m_K)": 0.95, "lattice_thermal_conductivity_at_300_K_by_Slack's_formula_in_W/(m_K)": 10.6}, "structure": {"cell": {"a": 6.197, "c": 6.436}, "sites": [["Fe", "4f", 0.1554, 0.1554, 0], ["Ga", "4c", 0, 0.5, 0], ["Ga", "8j", 0.3444, 0.3444, 0.2612]], "relaxed_in": "revPBE+D3", "starting_structure": "a measured one from the Crystallography Open Database"}, "notes_on_the_results": {"notes": ["Sound, from the elastic constants by the DFT code's revPBE+D3: in a polycrystal 5.49 km/s lengthwise and 3.23 in shear, from a bulk modulus of 115 GPa, a shear modulus of 74.4 GPa and a density of 7.12 g/cm³. Its acoustic impedance is 39.1 MRayl.", "The three waves' speeds in km/s are 5.49, 3.58 and 3.53 along a; 4.63, 3.58 and 3.58 along c. Over all directions they range from 2.62 to 5.78.", "Debye temperature: 426 K, from a mean speed of 3.56 km/s, which is over the single crystal's directions and weights the slowest waves most.", "Cahill's model gives 0.95 W/(m K) at 300 K for the conductivity that its lattice would have as a glass, which is roughly the least that it could have.", "Slack's formula gives 11 W/(m K) at 300 K, for 16 atoms in the primitive cell and a Grüneisen parameter of 1.43, which is only guessed from Poisson's ratio, 0.23. No scattering of phonons was calculated."]}, "run_times": {"this_calculation": ["revPBE+D3 relaxation in a fixed cell for the elastic constants, 4 runs (16 atoms, 11×11×11 k-mesh, 4 steps): 60 s to 2.7 min each on 16 vCPUs, summing to 7.6 min."]}}